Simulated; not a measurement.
{"formula": "BaCa2S3", "space_group": "P-3m1", "property": "electronic permittivity and Born charges", "method": {"name": "HSE06 perturbation theory, with the ions held, on the structure from r²SCAN+rVV10", "program": "dft", "known_error": "In our tests of HSE06 on 19 crystals without moments, the electronic permittivity was typically 2% from the measured one, and at worst 35% too low."}, "notes": ["The indices and the reflectance, at normal incidence, hold well below the gap and above the vibrations, and the polarisability is by Clausius and Mossotti's relation. A single permittivity is a mean over directions, and the single index and the reflectance follow from the mean electronic permittivity. The principal indices are listed lowest first, and the birefringence is their spread.", "Tensors have x along a and y in the plane of a and b, and a Born tensor is that of the atom at its site's listed position, with a row for each direction of the field. An element's sites are numbered in the structure's order.", "The structure's stability wasn't tested in HSE06.", "The remaining notes are on the crystal's structure and ground state.", "The gap in r²SCAN+rVV10 is typically 20 to 30% too narrow, by our tests."], "caution": "Some of these results are doubtful; see the notes after them.", "values": {"electronic_permittivity": 4.49, "refractive_index": 2.12, "principal_refractive_indices": [2.112, 2.112, 2.129], "birefringence": 0.016, "reflectance_below_the_gap": 0.129, "electronic_polarisability_Å3_per_formula_unit": 19.9, "electronic_permittivity_tensor": [[4.46, 0, 0], [0, 4.46, 0], [0, 0, 4.53]], "born_charges_e": [{"site": "Ba", "mean": 2.59, "tensor": [[2.49, 0, 0], [0, 2.49, 0], [0, 0, 2.78]]}, {"site": "Ca", "mean": 2.34, "tensor": [[2.36, 0, 0], [0, 2.36, 0], [0, 0, 2.29]]}, {"site": "S1", "mean": -2.36, "tensor": [[-2.38, 0, 0], [0, -2.38, 0], [0, 0, -2.32]]}, {"site": "S2", "mean": -2.45, "tensor": [[-2.42, 0, 0], [0, -2.42, 0], [0, 0, -2.52]]}]}, "structure": {"cell": {"a": 4.168, "c": 10.311}, "sites": [["Ba", "1a", 0, 0, 0], ["Ca", "2d", "1/3", "2/3", 0.3456], ["S", "1b", 0, 0, 0.5], ["S", "2d", "1/3", "2/3", 0.8081]], "relaxed_in": "r²SCAN+rVV10", "starting_structure": "a calculated one from the Open Quantum Materials Database"}, "ground_state": {"method": "r²SCAN+rVV10", "program": "dft", "energy_above_hull_meV_per_atom": 46, "magnetic_order": "none"}, "notes_on_the_results": {"notes": ["Those differ slightly, which adds to the error of any difference between the runs, and can by itself fail a check.", "The field's k-mesh was a little too coarse. So HSE06's response is corrected by two thirds of the change that r²SCAN shows from that mesh to a converged one, since HSE06's electronic permittivity changed by about that share in our tests. Uncorrected, the mean electronic permittivity is 4.44."]}, "run_times": {"this_property": ["HSE06 single point (6 atoms, 36 k-points): 6 s on 16 vCPUs (AMD EPYC).", "HSE06 DFPT permittivity and Born charges with their ground state (6 atoms, 36 k-points): 2.5 min on 16 vCPUs (Intel Xeon).", "r²SCAN DFPT permittivity and Born charges with their ground state (6 atoms, 36 k-points): 18 s on 4 vCPUs (Intel Xeon).", "r²SCAN DFPT permittivity and Born charges with their ground state (6 atoms, 144 k-points, further k-points of its own for the field's response): 8 s on 16 vCPUs (Intel Xeon).", "Together these used 44 vCPU-minutes."]}}